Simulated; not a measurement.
{"material": "TaC on SiGe(110)", "family": "metallic compounds on silicon and germanium", "design": {"semiconductor": "SiGe", "face": "(110)", "contact": "TaC"}, "name": "TaC on SiGe(110)", "semiconductor": "SiGe", "semiconductor_face": "(110)", "contact": "TaC", "contact_structure": "rock salt", "contact_space_group": "Fm-3m", "spin": "none, so any magnetic order is left out", "terminating_element": null, "segregated_element": null, "method": "Periodic cells of alternating semiconductor and contact, each with two interfaces and its own orientation of the contact, which takes the strain. The learned potential PET-MAD chose each cell's endings and arrangement. Our DFT code then relaxed all but the semiconductor's middle in r²SCAN (PAW, 480 eV). A barrier joins r²SCAN's Fermi level to the bulk's HSE06 band edges through the electrostatic potential in that middle, with spin–orbit coupling in the valence edge. It and the interface energy are means of the cell's two interfaces. The interface energy is against the bulk semiconductor and the strained contact, whose strain energy is the learned potential's, at the chemical potentials given, which are in the middle of any range that is left free, and against the pure element for any added atoms. That with no reservoir has each cell at the potentials that favour it least, of those that the two crystals allow. A relaxation has settled once its forces are under 0.12 eV/Å and the next step promises under 0.03 eV, or once they are under 0.35 eV/Å and two steps have gained under 0.03 eV.", "check_against_measurements": {"summary": "This method failed its comparison with measurements on such contacts. Against published barriers of 12 compound contacts on Si and Ge, half of them sputtered nitrides and most with one reading, it was 0.30 eV off (root mean square). The difference between two contacts was 0.36 eV off, which is worse than the 0.26 eV of predicting none, and had the right sign in only 7 of 18 pairs that differ by 0.2 eV or more. Three of the nitrides, including the worst miss, had an amorphous layer at the interface, which the calculation lacks, but it fails without them too. SiGe and interface energies are unchecked. So these values are this method's, and aren't known to be a real contact's.", "properties": {}}, "notes": ["every interface is clean and at 0 K; the search lets the outer 3 to 4 Å of each crystal mix, which for a reactive metal can take up most or all of the contact, as that may be only 11 Å thick", "the search is short and can miss the lowest arrangement, and the barriers have no image lowering or band bending", "the k-mesh is shifted to leave out the zone's centre, so states at a band's very edge aren't sampled; a negative barrier means that the Fermi level lies in the band, and its size is rough", "VASP supplied the band edges' small steps from the k-mesh to the true extrema, and the spin–orbit shift", "SiGe is an ordered crystal, which stands for the alloy with equal parts"], "electron_barrier_eV": 0.62, "hole_barrier_eV": 0.42, "hse06_band_gap_eV": 1.03, "interface_energy_J_per_m2": 1.09, "interface_energy_with_no_reservoir_J_per_m2": 1.86, "values_are": "means over the cells", "cells_without_a_result": 0, "barrier_standard_error_eV": 0.18, "barrier_standard_error_is": "from these cells' scatter", "chemical_potentials_against_the_elements_eV": {"Si": 0.01, "Ge": 0.01, "Ta": -0.74, "C": -0.74}, "cells": [{"contact_face": "(111)", "contact_strains_percent": [1.5, -0.6], "area_angstrom2": 87.0, "formula": "C50Ge51Si48Ta60", "electron_barrier_eV": 0.44, "hole_barrier_eV": 0.6, "interface_energy_J_per_m2": 1.01, "rough_electron_barriers_at_the_semiconductors_upper_and_lower_faces_from_the_field_in_its_middle_eV": [0.36, 0.51], "depth_of_the_deepest_atom_whose_bonding_differs_from_the_bulks_angstrom": 3.7, "k_mesh": [6, 2, 1], "largest_force_eV_per_angstrom": 0.118, "relaxation_settled": true, "thickest_mixed_layer_angstrom": 0.0, "contact_atoms": 110, "contact_atoms_over_3.6_angstrom_from_the_semiconductors": 77, "structure_from_the_learned_potential": {"lattice_angstrom": [[0.0, 5.545, 0.0], [-15.682, 0.0, 0.0], [6.634, -2.164, 38.76]], "species": ["Ta", "Ta", "Ta", "Ta", "Ta", "Ta", "Ta", "Ta", "Ta", "Ta", "C", "C", "C", "C", "C", "C", "C", "C", "C", "C", "Ta", "Ta", "Ta", "Ta", "Ta", "Ta", "Ta", "Ta", "Ta", "Ta", "Si", "Ge", "Si", "Ge", "Si", "Ge", "Ge", "Ge", "Ge", "Ge", "Si", "Si", "Si", "Si", "Ge", "Si", "Ge", "Ge", "Ge", "Si", "Si", "Si", "Si", "Ge", "Ge", "Ge", "Ge", "Si", "Si", "Si", "Si", "Ge", "Ge", "Ge", "Ge", "Si", "Si", "Si", "Si", "Ge", "Ge", "Ge", "Ge", "Si", "Si", "Si", "Si", "Ge", "Ge", "Ge", "Ge", "Si", "Si", "Si", "Si", "Ge", "Ge", "Ge", "Ge", "Si", "Si", "Si", "Si", "Ge", "Ge", "Ge", "Ge", "Si", "Si", "Si", "Si", "Ge", "Ge", "Ge", "Ge", "Ge", "Si", "Ge", "Si", "Ge", "Ge", "Si", "Si", "Si", "Si", "Ge", "Ge", "Si", "Ge", "Si", "Ge", "Ge", "Ge", "Si", "Si", "Ge", "Si", "Ge", "Si", "Ta", "Ta", "Ta", "Ta", "Ta", "Ta", "Ta", "Ta", "Ta", "Ta", "C", "C", "C", "C", "C", "C", "C", "C", "C", "C", "Ta", "Ta", "Ta", "Ta", "Ta", "Ta", "Ta", "Ta", "Ta", "Ta", "C", "C", "C", "C", "C", "C", "C", "C", "C", "C", "Ta", "Ta", "Ta", "Ta", "Ta", "Ta", "Ta", "Ta", "Ta", "Ta", "C", "C", "C", "C", "C", "C", "C", "C", "C", "C", "Ta", "Ta", "Ta", "Ta", "Ta", "Ta", "Ta", "Ta", "Ta", "Ta", "C", "C", "C", "C", "C", "C", "C", "C", "C", "C"], "cartesian_positions_angstrom": [[-4.205, 1.962, -14.639], [-5.791, 4.706, -14.64], [-7.374, 1.955, -14.633], [-2.649, 4.711, -14.595], [-1.067, 1.933, -14.576], [-8.955, 4.696, -14.585], [-15.166, 4.716, -14.516], [-10.519, 1.932, -14.543], [-13.629, 1.937, -14.509], [-12.073, 4.699, -14.506], [-4.221, 0.098, -13.376], [-5.799, 2.896, -13.368], [-1.087, 0.112, -13.311], [-7.356, 0.087, -13.37], [-2.676, 2.88, -13.304], [-15.187, 2.857, -13.208], [-10.496, 0.073, -13.246], [-8.943, 2.854, -13.317], [-13.642, 0.105, -13.198], [-12.046, 2.872, -13.216], [-5.773, 1.059, -12.248], [-2.701, 1.024, -12.151], [-7.375, 3.804, -12.17], [-4.287, 3.824, -12.147], [-15.263, 1.008, -11.969], [-8.874, 1.023, -12.154], [-13.598, 3.786, -12.002], [-12.052, 1.046, -12.037], [-1.117, 3.801, -12.167], [-10.434, 3.779, -12.037], [-8.864, 4.82, -10.116], [-1.394, 2.232, -10.055], [-14.344, 5.156, -9.909], [-10.27, 1.645, -9.963], [-13.669, 1.931, -10.027], [-7.084, 1.778, -10.015], [-4.333, 2.092, -10.05], [-11.774, 4.852, -9.962], [-6.179, 4.85, -10.104], [-1.24, 5.258, -9.941], [-3.765, -0.294, -9.939], [-5.936, 2.863, -8.07], [-1.83, 2.878, -7.788], [-13.704, 2.688, -7.801], [-15.516, 4.243, -7.795], [-9.892, 2.63, -7.786], [-8.037, 4.144, -7.853], [-11.774, 4.044, -7.673], [-3.85, 4.191, -7.753], [-11.771, -0.011, -5.844], [-7.847, -0.001, -5.91], [-3.929, 0.076, -5.862], [0.032, 0.024, -5.845], [-13.707, 1.358, -5.839], [-9.813, 1.32, -5.826], [-5.908, 1.452, -5.999], [-1.92, 1.394, -5.897], [-9.802, 2.772, -3.921], [-5.881, 2.772, -3.921], [-1.96, 2.772, -3.921], [-13.722, 2.772, -3.921], [-11.762, 4.158, -3.921], [-7.841, 4.158, -3.921], [-3.921, 4.158, -3.921], [0.0, 4.158, -3.921], [-7.841, 0.0, -1.96], [-3.921, 0.0, -1.96], [0.0, 0.0, -1.96], [-11.762, 0.0, -1.96], [-9.802, 1.386, -1.96], [-5.881, 1.386, -1.96], [-1.96, 1.386, -1.96], [-13.722, 1.386, -1.96], [-5.881, 2.772, 0.0], [-1.96, 2.772, 0.0], [-13.722, 2.772, 0.0], [-9.802, 2.772, 0.0], [-7.841, 4.158, 0.0], [-3.921, 4.158, 0.0], [0.0, 4.158, 0.0], [-11.762, 4.158, 0.0], [-3.921, 0.0, 1.96], [0.0, 0.0, 1.96], [-11.762, 0.0, 1.96], [-7.841, 0.0, 1.96], [-5.881, 1.386, 1.96], [-1.96, 1.386, 1.96], [-13.722, 1.386, 1.96], [-9.802, 1.386, 1.96], [-1.96, 2.772, 3.921], [-13.722, 2.772, 3.921], [-9.802, 2.772, 3.921], [-5.881, 2.772, 3.921], [-3.921, 4.158, 3.921], [0.0, 4.158, 3.921], [-11.762, 4.158, 3.921], [-7.841, 4.158, 3.921], [0.001, -0.003, 5.89], [-11.765, -0.023, 5.893], [-7.843, -0.016, 5.897], [-3.929, 0.044, 5.856], [-1.955, 1.406, 5.89], [-13.732, 1.372, 5.886], [-9.791, 1.362, 5.88], [-5.893, 1.406, 5.894], [-11.768, 4.002, 7.766], [-1.972, 2.883, 7.792], [-3.929, 4.242, 7.822], [-5.873, 2.838, 7.834], [-7.851, 4.144, 7.876], [-15.673, 4.182, 7.879], [-9.792, 2.686, 7.881], [-13.747, 2.697, 7.891], [-3.906, 0.192, 9.708], [-11.767, 5.254, 9.742], [-1.98, 1.618, 9.768], [-9.857, 1.181, 9.768], [-0.1, 0.104, 9.801], [-13.666, 1.197, 9.79], [-7.777, 5.567, 9.824], [-5.874, 1.535, 9.824], [-11.746, 4.092, 11.866], [-3.644, 4.94, 11.883], [-2.105, 2.72, 11.951], [-10.435, 1.873, 11.968], [-0.518, 4.898, 11.99], [-13.049, 1.871, 11.992], [-7.669, 4.704, 12.009], [-5.693, 2.539, 12.015], [-3.886, 3.339, 13.901], [-2.254, 0.638, 13.908], [-11.708, 0.62, 13.937], [-5.462, 0.614, 13.922], [-10.12, 3.446, 14.006], [-14.769, 0.656, 14.005], [-8.648, 0.654, 14.014], [-13.261, 3.437, 14.049], [-0.708, 3.387, 14.073], [-7.01, 3.365, 14.074], [-3.874, 1.504, 15.082], [-2.296, 4.323, 15.121], [-5.433, 4.307, 15.123], [-7.015, 1.5, 15.153], [-0.7, 1.517, 15.153], [-14.827, 4.373, 15.198], [-10.171, 1.592, 15.211], [-8.574, 4.365, 15.211], [-13.24, 1.584, 15.217], [-11.692, 4.333, 15.226], [-3.86, 5.232, 16.373], [-2.321, 2.441, 16.408], [-5.412, 2.441, 16.424], [-6.985, 5.248, 16.444], [-0.732, 5.27, 16.442], [-11.697, 2.484, 16.466], [-13.259, 5.293, 16.471], [-10.146, 5.287, 16.474], [-14.844, 2.486, 16.467], [-8.559, 2.478, 16.47], [-3.866, 3.404, 17.714], [-2.312, 0.636, 17.728], [-6.98, 3.396, 17.737], [-5.419, 0.626, 17.732], [-10.122, 3.428, 17.758], [-8.551, 0.639, 17.754], [-13.277, 3.439, 17.756], [-11.699, 0.661, 17.782], [-0.749, 3.415, 17.727], [-14.849, 0.657, 17.752], [-6.986, 1.566, 19.066], [-5.428, 4.336, 19.045], [-10.114, 1.581, 19.077], [-8.545, 4.344, 19.068], [-13.273, 1.598, 19.069], [-11.693, 4.355, 19.074], [-0.742, 1.59, 19.051], [-14.854, 4.364, 19.056], [-3.869, 1.568, 19.048], [-2.309, 4.346, 19.033], [-5.431, 2.501, 20.326], [-3.878, 5.279, 20.316], [-8.544, 2.506, 20.329], [-6.986, 5.27, 20.329], [-11.688, 2.52, 20.321], [-10.109, 5.282, 20.324], [-14.854, 2.53, 20.307], [-13.271, 5.299, 20.308], [-2.316, 2.517, 20.311], [-0.751, 5.296, 20.302], [-8.547, 0.674, 21.598], [-6.989, 3.441, 21.606], [-11.681, 0.68, 21.565], [-10.112, 3.446, 21.584], [-14.85, 0.683, 21.545], [-13.269, 3.464, 21.555], [-2.315, 0.674, 21.566], [-0.744, 3.461, 21.555], [-5.44, 0.665, 21.601], [-3.876, 3.449, 21.585], [-6.992, 1.601, 22.933], [-5.44, 4.369, 22.927], [-10.108, 1.612, 22.901], [-8.544, 4.378, 22.921], [-13.26, 1.62, 22.845], [-11.682, 4.387, 22.873], [-0.747, 1.623, 22.853], [-14.846, 4.399, 22.851], [-3.889, 1.603, 22.906], [-2.321, 4.384, 22.886]]}, "structure_relaxed_in_r2scan": {"lattice_angstrom": [[0.0, 5.545, 0.0], [-15.682, 0.0, 0.0], [6.553, -2.074, 38.853]], "species": ["Ta", "Ta", "Ta", "Ta", "Ta", "Ta", "Ta", "Ta", "Ta", "Ta", "C", "C", "C", "C", "C", "C", "C", "C", "C", "C", "Ta", "Ta", "Ta", "Ta", "Ta", "Ta", "Ta", "Ta", "Ta", "Ta", "Si", "Ge", "Si", "Ge", "Si", "Ge", "Ge", "Ge", "Ge", "Ge", "Si", "Si", "Si", "Si", "Ge", "Si", "Ge", "Ge", "Ge", "Si", "Si", "Si", "Si", "Ge", "Ge", "Ge", "Ge", "Si", "Si", "Si", "Si", "Ge", "Ge", "Ge", "Ge", "Si", "Si", "Si", "Si", "Ge", "Ge", "Ge", "Ge", "Si", "Si", "Si", "Si", "Ge", "Ge", "Ge", "Ge", "Si", "Si", "Si", "Si", "Ge", "Ge", "Ge", "Ge", "Si", "Si", "Si", "Si", "Ge", "Ge", "Ge", "Ge", "Si", "Si", "Si", "Si", "Ge", "Ge", "Ge", "Ge", "Ge", "Si", "Ge", "Si", "Ge", "Ge", "Si", "Si", "Si", "Si", "Ge", "Ge", "Si", "Ge", "Si", "Ge", "Ge", "Ge", "Si", "Si", "Ge", "Si", "Ge", "Si", "Ta", "Ta", "Ta", "Ta", "Ta", "Ta", "Ta", "Ta", "Ta", "Ta", "C", "C", "C", "C", "C", "C", "C", "C", "C", "C", "Ta", "Ta", "Ta", "Ta", "Ta", "Ta", "Ta", "Ta", "Ta", "Ta", "C", "C", "C", "C", "C", "C", "C", "C", "C", "C", "Ta", "Ta", "Ta", "Ta", "Ta", "Ta", "Ta", "Ta", "Ta", "Ta", "C", "C", "C", "C", "C", "C", "C", "C", "C", "C", "Ta", "Ta", "Ta", "Ta", "Ta", "Ta", "Ta", "Ta", "Ta", "Ta", "C", "C", "C", "C", "C", "C", "C", "C", "C", "C"], "cartesian_positions_angstrom": [[-4.127, 1.781, -14.618], [-5.727, 4.536, -14.624], [-7.291, 1.782, -14.618], [-2.59, 4.529, -14.591], [-1.008, 1.756, -14.572], [-8.867, 4.526, -14.606], [-15.132, 4.541, -14.567], [-10.44, 1.767, -14.562], [-13.567, 1.764, -14.564], [-11.97, 4.526, -14.543], [-4.148, -0.055, -13.357], [-5.721, 2.72, -13.379], [-1.024, -0.082, -13.324], [-7.283, -0.077, -13.368], [-2.598, 2.703, -13.324], [-15.138, 2.698, -13.296], [-10.418, -0.076, -13.279], [-8.851, 2.71, -13.334], [-13.566, -0.068, -13.338], [-11.973, 2.687, -13.271], [-5.707, 0.912, -12.243], [-2.585, 0.847, -12.147], [-7.287, 3.65, -12.148], [-4.19, 3.659, -12.145], [-15.135, 0.825, -12.078], [-8.822, 0.842, -12.195], [-13.561, 3.595, -12.147], [-12.042, 0.83, -12.07], [-1.039, 3.6, -12.149], [-10.358, 3.6, -12.067], [-8.649, 4.742, -10.107], [-1.188, 2.048, -9.98], [-13.785, 5.176, -10.057], [-10.122, 1.758, -9.967], [-13.704, 1.981, -10.086], [-6.916, 1.728, -9.983], [-4.106, 1.897, -10.024], [-11.189, 5.034, -9.862], [-6.02, 4.724, -10.058], [-0.862, 5.112, -9.914], [-3.47, -0.542, -9.967], [-5.892, 2.912, -8.029], [-1.852, 2.748, -7.734], [-13.747, 2.794, -7.874], [-15.656, 4.215, -7.742], [-9.843, 2.661, -7.717], [-8.005, 4.145, -7.789], [-11.749, 4.069, -7.695], [-3.778, 4.141, -7.73], [-11.791, -0.001, -5.843], [-7.832, 0.019, -5.882], [-3.928, 0.046, -5.859], [0.033, 0.034, -5.826], [-13.718, 1.412, -5.9], [-9.816, 1.304, -5.804], [-5.888, 1.464, -5.997], [-1.937, 1.347, -5.834], [-9.802, 2.772, -3.921], [-5.881, 2.772, -3.921], [-1.96, 2.772, -3.921], [-13.722, 2.772, -3.921], [-11.762, 4.158, -3.921], [-7.841, 4.158, -3.921], [-3.921, 4.158, -3.921], [0.0, 4.158, -3.921], [-7.841, 0.0, -1.96], [-3.921, 0.0, -1.96], [0.0, 0.0, -1.96], [-11.762, 0.0, -1.96], [-9.802, 1.386, -1.96], [-5.881, 1.386, -1.96], [-1.96, 1.386, -1.96], [-13.722, 1.386, -1.96], [-5.881, 2.772, 0.0], [-1.96, 2.772, 0.0], [-13.722, 2.772, 0.0], [-9.802, 2.772, 0.0], [-7.841, 4.158, 0.0], [-3.921, 4.158, 0.0], [0.0, 4.158, 0.0], [-11.762, 4.158, 0.0], [-3.921, 0.0, 1.96], [0.0, 0.0, 1.96], [-11.762, 0.0, 1.96], [-7.841, 0.0, 1.96], [-5.881, 1.386, 1.96], [-1.96, 1.386, 1.96], [-13.722, 1.386, 1.96], [-9.802, 1.386, 1.96], [-1.96, 2.772, 3.921], [-13.722, 2.772, 3.921], [-9.802, 2.772, 3.921], [-5.881, 2.772, 3.921], [-3.921, 4.158, 3.921], [0.0, 4.158, 3.921], [-11.762, 4.158, 3.921], [-7.841, 4.158, 3.921], [0.009, -0.003, 5.883], [-11.761, -0.014, 5.89], [-7.844, -0.01, 5.887], [-3.917, 0.044, 5.851], [-1.947, 1.403, 5.882], [-13.73, 1.376, 5.883], [-9.79, 1.368, 5.879], [-5.888, 1.398, 5.882], [-11.755, 4.036, 7.777], [-1.97, 2.867, 7.785], [-3.917, 4.235, 7.807], [-5.861, 2.851, 7.794], [-7.846, 4.15, 7.857], [-15.673, 4.174, 7.863], [-9.79, 2.702, 7.868], [-13.727, 2.718, 7.872], [-3.899, 0.142, 9.71], [-11.752, 5.291, 9.758], [-1.992, 1.583, 9.762], [-9.836, 1.213, 9.774], [-0.094, 0.089, 9.779], [-13.664, 1.227, 9.777], [-7.742, 5.586, 9.779], [-5.843, 1.531, 9.753], [-11.738, 4.073, 11.906], [-3.798, 5.029, 11.983], [-2.133, 2.443, 12.037], [-10.344, 1.822, 12.021], [-0.32, 4.952, 12.029], [-13.215, 1.804, 12.045], [-7.522, 4.916, 12.032], [-5.782, 2.272, 12.048], [-3.868, 3.338, 13.963], [-2.286, 0.632, 13.968], [-11.717, 0.636, 13.979], [-5.469, 0.599, 13.982], [-10.168, 3.395, 14.072], [-14.784, 0.62, 14.033], [-8.634, 0.616, 14.041], [-13.245, 3.399, 14.082], [-0.716, 3.371, 14.045], [-7.024, 3.356, 14.044], [-3.877, 1.492, 15.167], [-2.293, 4.283, 15.164], [-5.452, 4.274, 15.168], [-7.022, 1.503, 15.201], [-0.713, 1.517, 15.19], [-14.831, 4.321, 15.223], [-10.17, 1.573, 15.262], [-8.591, 4.321, 15.231], [-13.255, 1.572, 15.265], [-11.707, 4.32, 15.272], [-3.864, 5.205, 16.438], [-2.313, 2.426, 16.464], [-5.432, 2.423, 16.464], [-7.01, 5.236, 16.487], [-0.737, 5.239, 16.461], [-11.71, 2.447, 16.545], [-13.284, 5.255, 16.492], [-10.146, 5.251, 16.486], [-14.862, 2.481, 16.503], [-8.561, 2.485, 16.507], [-3.87, 3.381, 17.765], [-2.313, 0.611, 17.771], [-6.996, 3.38, 17.787], [-5.43, 0.604, 17.778], [-10.134, 3.398, 17.81], [-8.564, 0.612, 17.798], [-13.288, 3.401, 17.804], [-11.71, 0.622, 17.81], [-0.748, 3.387, 17.778], [-14.858, 0.619, 17.788], [-6.997, 1.544, 19.136], [-5.446, 4.294, 19.112], [-10.126, 1.532, 19.148], [-8.566, 4.315, 19.136], [-13.283, 1.549, 19.148], [-11.71, 4.337, 19.125], [-0.742, 1.536, 19.124], [-14.851, 4.316, 19.121], [-3.881, 1.53, 19.115], [-2.302, 4.309, 19.104], [-5.436, 2.464, 20.377], [-3.874, 5.229, 20.37], [-8.565, 2.46, 20.388], [-7.0, 5.235, 20.384], [-11.704, 2.473, 20.374], [-10.136, 5.236, 20.384], [-14.857, 2.471, 20.367], [-13.279, 5.242, 20.375], [-2.315, 2.466, 20.361], [-0.745, 5.24, 20.37], [-8.572, 0.617, 21.627], [-7.001, 3.381, 21.629], [-11.704, 0.618, 21.631], [-10.144, 3.392, 21.616], [-14.851, 0.632, 21.599], [-13.286, 3.397, 21.604], [-2.311, 0.631, 21.622], [-0.736, 3.398, 21.599], [-5.435, 0.628, 21.62], [-3.876, 3.391, 21.613], [-6.997, 1.541, 22.968], [-5.441, 4.309, 22.969], [-10.135, 1.54, 22.952], [-8.568, 4.312, 22.965], [-13.282, 1.557, 22.927], [-11.701, 4.32, 22.947], [-0.744, 1.556, 22.924], [-14.85, 4.328, 22.929], [-3.882, 1.538, 22.96], [-2.316, 4.322, 22.945]]}}, {"contact_face": "(110)", "contact_strains_percent": [1.5, 1.5], "area_angstrom2": 43.5, "formula": "C21Ge27Si27Ta27", "electron_barrier_eV": 0.8, "hole_barrier_eV": 0.24, "interface_energy_J_per_m2": 1.16, "k_mesh": [6, 4, 1], "largest_force_eV_per_angstrom": 0.079, "relaxation_settled": true, "thickest_mixed_layer_angstrom": 0.0, "contact_atoms": 48, "contact_atoms_over_3.6_angstrom_from_the_semiconductors": 30, "structure_from_the_learned_potential": {"lattice_angstrom": [[0.0, 5.545, 0.0], [-7.841, 0.0, 0.0], [-3.918, 0.001, 39.593]], "species": ["C", "C", "C", "Ta", "Ta", "Ta", "Ta", "Ta", "C", "C", "Ta", "C", "Ta", "Ta", "Ta", "Si", "Si", "Ge", "Si", "Ge", "Ge", "Si", "Ge", "Si", "Si", "Ge", "Si", "Ge", "Si", "Si", "Ge", "Ge", "Si", "Si", "Ge", "Ge", "Si", "Si", "Ge", "Ge", "Si", "Si", "Ge", "Ge", "Si", "Si", "Ge", "Ge", "Si", "Si", "Ge", "Ge", "Si", "Si", "Ge", "Ge", "Ge", "Si", "Ge", "Si", "Si", "Ge", "Si", "Ge", "Ge", "Si", "Ge", "Ge", "Si", "Ta", "Ta", "Ta", "C", "C", "Ta", "C", "Ta", "Ta", "Ta", "Ta", "C", "Ta", "C", "C", "Ta", "Ta", "Ta", "C", "C", "C", "Ta", "Ta", "Ta", "C", "C", "C", "Ta", "Ta", "Ta", "C", "C", "C"], "cartesian_positions_angstrom": [[-5.347, 4.487, -16.65], [-2.732, 0.804, -16.633], [-0.133, 2.638, -16.636], [-1.44, 4.5, -16.623], [-4.029, 2.652, -16.625], [-6.652, 0.782, -16.604], [-6.691, 3.531, -15.193], [-4.051, 5.412, -15.157], [-5.312, 1.733, -15.109], [-2.736, 3.587, -15.07], [-1.44, 1.729, -15.076], [-0.108, 5.419, -15.04], [-4.049, 2.644, -13.651], [-6.517, 0.761, -13.65], [-1.47, 4.598, -13.64], [-0.192, 2.571, -12.83], [-2.294, 1.261, -12.452], [-4.369, 4.956, -12.318], [-5.855, 2.599, -11.745], [-7.291, 4.624, -11.727], [-1.937, 1.314, -9.946], [-3.972, 5.582, -9.907], [-5.869, 1.449, -9.644], [-7.794, 5.57, -9.643], [-1.965, 2.753, -7.969], [-3.904, 4.173, -7.931], [-5.855, 2.813, -7.744], [-0.004, 4.129, -7.772], [-3.894, -0.016, -5.917], [-0.023, 0.017, -5.861], [-5.863, 1.36, -5.852], [-1.972, 1.42, -5.929], [-1.96, 2.772, -3.921], [-5.881, 2.772, -3.921], [-3.921, 4.158, -3.921], [0.0, 4.158, -3.921], [0.0, 0.0, -1.96], [-3.921, 0.0, -1.96], [-1.96, 1.386, -1.96], [-5.881, 1.386, -1.96], [-5.881, 2.772, 0.0], [-1.96, 2.772, 0.0], [0.0, 4.158, 0.0], [-3.921, 4.158, 0.0], [-3.921, 0.0, 1.96], [0.0, 0.0, 1.96], [-5.881, 1.386, 1.96], [-1.96, 1.386, 1.96], [-1.96, 2.772, 3.921], [-5.881, 2.772, 3.921], [-3.921, 4.158, 3.921], [0.0, 4.158, 3.921], [0.018, -0.017, 5.917], [-3.948, 0.012, 5.864], [-1.95, 1.359, 5.854], [-5.898, 1.415, 5.921], [-3.93, 4.123, 7.78], [-1.943, 2.803, 7.75], [-7.839, 4.169, 7.927], [-5.899, 2.754, 7.95], [-3.883, 5.566, 9.654], [-1.952, 1.441, 9.657], [-0.07, 5.55, 9.923], [-5.879, 1.3, 9.908], [-3.389, 4.628, 11.751], [-1.939, 2.57, 11.776], [-0.584, 4.892, 12.329], [-6.262, 1.249, 12.445], [-4.094, 2.578, 12.896], [-2.598, 0.761, 13.692], [-5.372, 4.587, 13.695], [-0.152, 2.666, 13.712], [-4.029, 5.424, 15.093], [-6.657, 3.591, 15.118], [-5.351, 1.738, 15.148], [-1.395, 1.732, 15.161], [-0.134, 5.41, 15.199], [-2.764, 3.538, 15.246], [-2.733, 0.787, 16.65], [-0.108, 2.654, 16.679], [-6.656, 0.805, 16.684], [-5.364, 4.504, 16.674], [-1.421, 4.497, 16.703], [-4.055, 2.642, 16.694], [-0.12, 5.427, 18.269], [-5.341, 1.724, 18.254], [-2.732, 3.573, 18.282], [-1.427, 1.726, 18.257], [-6.647, 3.58, 18.26], [-4.04, 5.421, 18.248], [-0.109, 2.649, 19.824], [-5.338, 4.51, 19.822], [-2.737, 0.8, 19.824], [-1.422, 4.499, 19.823], [-6.65, 0.804, 19.825], [-4.046, 2.644, 19.823], [-0.123, 5.424, 21.373], [-5.337, 1.726, 21.397], [-2.733, 3.572, 21.361], [-1.426, 1.725, 21.39], [-6.645, 3.58, 21.387], [-4.039, 5.42, 21.399]]}, "structure_relaxed_in_r2scan": {"lattice_angstrom": [[0.0, 5.545, 0.0], [-7.841, 0.0, 0.0], [-3.906, 0.018, 39.664]], "species": ["C", "C", "C", "Ta", "Ta", "Ta", "Ta", "Ta", "C", "C", "Ta", "C", "Ta", "Ta", "Ta", "Si", "Si", "Ge", "Si", "Ge", "Ge", "Si", "Ge", "Si", "Si", "Ge", "Si", "Ge", "Si", "Si", "Ge", "Ge", "Si", "Si", "Ge", "Ge", "Si", "Si", "Ge", "Ge", "Si", "Si", "Ge", "Ge", "Si", "Si", "Ge", "Ge", "Si", "Si", "Ge", "Ge", "Si", "Si", "Ge", "Ge", "Ge", "Si", "Ge", "Si", "Si", "Ge", "Si", "Ge", "Ge", "Si", "Ge", "Ge", "Si", "Ta", "Ta", "Ta", "C", "C", "Ta", "C", "Ta", "Ta", "Ta", "Ta", "C", "Ta", "C", "C", "Ta", "Ta", "Ta", "C", "C", "C", "Ta", "Ta", "Ta", "C", "C", "C", "Ta", "Ta", "Ta", "C", "C", "C"], "cartesian_positions_angstrom": [[-5.377, 4.467, -16.654], [-2.77, 0.767, -16.647], [-0.159, 2.617, -16.642], [-1.448, 4.474, -16.649], [-4.073, 2.624, -16.652], [-6.68, 0.761, -16.629], [-6.74, 3.513, -15.173], [-4.086, 5.362, -15.114], [-5.351, 1.696, -15.131], [-2.755, 3.562, -15.092], [-1.518, 1.668, -15.057], [-0.142, 5.391, -15.076], [-4.09, 2.592, -13.68], [-6.57, 0.755, -13.656], [-1.482, 4.571, -13.65], [-0.21, 2.568, -12.813], [-2.366, 1.172, -12.45], [-4.447, 4.909, -12.297], [-5.862, 2.564, -11.732], [-7.327, 4.62, -11.697], [-1.927, 1.325, -9.974], [-3.971, 5.553, -9.899], [-5.849, 1.451, -9.616], [-7.781, 5.591, -9.604], [-1.966, 2.748, -7.966], [-3.895, 4.177, -7.903], [-5.845, 2.826, -7.728], [-0.007, 4.121, -7.764], [-3.887, -0.004, -5.906], [-0.02, 0.014, -5.858], [-5.863, 1.361, -5.851], [-1.965, 1.42, -5.925], [-1.96, 2.772, -3.921], [-5.881, 2.772, -3.921], [-3.921, 4.158, -3.921], [0.0, 4.158, -3.921], [0.0, 0.0, -1.96], [-3.921, 0.0, -1.96], [-1.96, 1.386, -1.96], [-5.881, 1.386, -1.96], [-5.881, 2.772, 0.0], [-1.96, 2.772, 0.0], [0.0, 4.158, 0.0], [-3.921, 4.158, 0.0], [-3.921, 0.0, 1.96], [0.0, 0.0, 1.96], [-5.881, 1.386, 1.96], [-1.96, 1.386, 1.96], [-1.96, 2.772, 3.921], [-5.881, 2.772, 3.921], [-3.921, 4.158, 3.921], [0.0, 4.158, 3.921], [0.032, -0.007, 5.907], [-3.937, 0.011, 5.862], [-1.941, 1.358, 5.852], [-5.885, 1.415, 5.916], [-3.917, 4.12, 7.771], [-1.922, 2.817, 7.734], [-7.822, 4.178, 7.908], [-5.886, 2.756, 7.942], [-3.849, 5.59, 9.614], [-1.918, 1.459, 9.639], [-0.057, 5.536, 9.92], [-5.849, 1.313, 9.914], [-3.418, 4.644, 11.729], [-1.933, 2.558, 11.772], [-0.623, 4.88, 12.329], [-6.281, 1.203, 12.42], [-4.088, 2.611, 12.896], [-2.638, 0.774, 13.708], [-5.375, 4.592, 13.71], [-0.167, 2.617, 13.741], [-4.049, 5.411, 15.138], [-6.66, 3.579, 15.148], [-5.42, 1.696, 15.136], [-1.42, 1.714, 15.189], [-0.151, 5.374, 15.166], [-2.801, 3.534, 15.238], [-2.746, 0.778, 16.685], [-0.141, 2.643, 16.709], [-6.676, 0.785, 16.707], [-5.36, 4.491, 16.706], [-1.44, 4.488, 16.714], [-4.068, 2.632, 16.704], [-0.145, 5.41, 18.301], [-5.338, 1.73, 18.291], [-2.745, 3.559, 18.32], [-1.442, 1.711, 18.286], [-6.67, 3.566, 18.285], [-4.061, 5.413, 18.29], [-0.112, 2.619, 19.862], [-5.385, 4.496, 19.865], [-2.757, 0.8, 19.866], [-1.436, 4.491, 19.86], [-6.661, 0.793, 19.863], [-4.06, 2.636, 19.862], [-0.149, 5.41, 21.425], [-5.338, 1.731, 21.433], [-2.74, 3.562, 21.401], [-1.441, 1.711, 21.438], [-6.668, 3.566, 21.438], [-4.061, 5.412, 21.433]]}}], "notes_on_the_results": {"notes": ["the search could add or remove atoms at the chemical potentials given, as if from a reservoir, and the interface energy includes what that gained; had the two crystals been their only source, with pure elements left over, the same cells would give 1.86 J/m², or less if those elements reacted in turn"]}, "run_times": ["structure search with the learned potential PET-MAD, 5 runs (102 to 209 atoms): 560 to 1,161 s each on 16 vCPUs (AMD EPYC, Intel Xeon).", "r²SCAN relaxation in our DFT code, 2 runs (102 to 209 atoms): 97 to 1,075 s each on 16 vCPUs (AMD EPYC).", "r²SCAN single point in our DFT code (209 atoms): 278 s on 60 vCPUs (AMD EPYC).", "r²SCAN single point in our DFT code (102 atoms): 110 s on 16 vCPUs (AMD EPYC)."]}